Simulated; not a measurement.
{"formula": "GdMnSbO6", "space_group": "P312", "property": "Bader charges", "method": {"name": "r²SCAN+U (U = 1.7 eV on Mn), with Bader's analysis of the density", "program": "our DFT code", "known_error": "In our tests on over 100 crystals, our DFT code's and VASP's mean charges of an element differed by 0.01 e in the median, and by about 0.3 e at most, in perchlorates, where our DFT code's match a calculation with all the electrons."}, "notes": ["A Bader charge is not an oxidation state: in a salt it's usually smaller, and in an alloy it also counts how the atoms share the space.", "Our own script averages the atoms' charges, and gives any maximum of the density on a bond between two like atoms of a non-metal or metalloid to those atoms.", "The values leave out spin–orbit coupling.", "The remaining notes are on the crystal's structure and ground state.", "In our tests on oxides, the gap in r²SCAN with a U missed measured ones by 0.5 eV on average, and was about as often too wide as too narrow.", "r²SCAN+U can choose the wrong magnetic order, or give one to a crystal that really has none."], "values": {"mean_charges_e": {"Gd": 2.3, "Mn": 2.03, "Sb": 3.06, "O": -1.23}, "mean_basin_volumes_Å3": {"Gd": 15.0, "Mn": 6.6, "Sb": 8.8, "O": 13.5}}, "structure": {"cell": {"a": 5.093, "c": 4.969}, "sites": [["Gd", "1a", 0, 0, 0], ["Mn", "1d", "1/3", "2/3", 0.5], ["Sb", "1f", "2/3", "1/3", 0.5], ["O", "6l", 0.0108, 0.3714, 0.2841]], "relaxed_in": "r²SCAN+U (U = 1.7 eV on Mn)", "starting_structure": "a guess, made by putting other elements into another crystal's structure, and relaxing or resizing it with learned potentials"}, "ground_state": {"method": "r²SCAN+U", "program": "our DFT code", "energy_above_hull_meV_per_atom": 0, "magnetic_order": "antiferromagnetic"}, "run_times": {"this_property": ["Our DFT code, r²SCAN+U single point with Bader charges (18 atoms, 256 k-points, spin-polarised): 75 s on 16 vCPUs (AMD EPYC)."]}}